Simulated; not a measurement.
{"formula": "ScTe", "space_group": "P6_3/mmc", "property": "phonon-limited electrical resistivity", "method": {"name": "Harmonic phonons and their coupling to the electrons by linear response in r²SCAN, without spin–orbit coupling, and then the Boltzmann equation, whose result our own script scales to the converged plasma energy", "program": "dft", "known_error": "In our tests it gave 0.35 to 1.6 times the measured resistivities of 37 compounds, and typically 0.85 times."}, "notes": ["The mesh of phonons stands for a supercell 12 Å wide. The electrons' smearing of 0.4 eV, with which the phonons were calculated, can hide a weak charge-density wave. For the sums over the Fermi surface, the phonons and their coupling were interpolated onto a much denser mesh.", "The resistivity that is given without an axis is the inverse of the conductivity's mean over directions, the mean free path is a mean too, and the plasma energy a root mean square.", "Spin fluctuations are left out, and if they are strong here they would add to the resistivity.", "In our tests on 20 superconductors, λ in r²SCAN was typically 1.5 times the value inferred from experiment.", "The remaining notes are on the crystal's structure and ground state.", "A real form can lie above another if it is made at high pressure or temperature. DFT can also misrank two forms, as r²SCAN puts rutile above anatase, and hcp Co above bcc."], "caution": "Some of these results are doubtful; see the notes after them.", "values": {"resistivity_300K_microohm_cm": 82, "resistivity_by_axis_300K_microohm_cm": {"a": 68, "c": 140}, "resistivity_rise_300K_percent_per_K": 0.36, "resistivity_77K_microohm_cm": 14, "resistivity_of_8nm_wire_along_best_of_three_axes_300K_microohm_cm": 92, "current_weighted_mean_free_path_300K_nm": 4.2, "drude_lifetime_300K_fs": 11, "electronic_thermal_conductivity_by_wiedemann_franz_300K_W_per_m_K": 9.0, "plasma_energy_eV": 2.3, "plasma_energy_by_axis_eV": {"a": 2.5, "c": 1.7}, "root_mean_square_fermi_speed_1e6_m_per_s": 0.27, "states_of_both_spins_at_fermi_level_per_eV_per_atom": 0.68, "electron_phonon_coupling_lambda": 0.38, "transport_electron_phonon_coupling": 0.44, "phonon_energy_below_which_half_of_the_transport_coupling_lies_meV": 16, "phonon_energy_below_which_half_of_the_resistivity_at_77K_lies_meV": 12}, "structure": {"cell": {"a": 4.132, "c": 13.735}, "sites": [["Sc", "4f", "1/3", "2/3", 0.6192], ["Te", "2a", 0, 0, 0], ["Te", "2c", "1/3", "2/3", 0.25]], "relaxed_in": "r²SCAN", "starting_structure": "a measured one from the Crystallography Open Database"}, "ground_state": {"method": "r²SCAN", "program": "dft", "energy_above_hull_meV_per_atom": 19, "magnetic_order": "none"}, "notes_on_the_results": {"notes": ["The density of states is averaged over much less than 0.1 eV, and a mean over that range differs from it.", "In μΩ cm, the resistivity is 1207 times the transport coupling, λ_tr, over the square of the plasma energy in eV, times 0.96 for how fully 300 K excites the phonons, and times 0.85 for the rest: the current favours the states that scatter least, and the bands change within kT of the Fermi level. The rise with temperature and the value at 77 K are by Ziman's formula, which at 77 K lay 10 to 80% above the full Boltzmann equation in our tests.", "The wire is a square one along a, the best of three directions at right angles, whose walls scatter every electron diffusely. Wires in other directions may differ: in our two tests on cubic metals, they gave up to 7% more in NiAl, and about twice as much in ReO₃.", "The mean free path isn't scaled to the converged plasma energy, and its convergence with the mesh for the Fermi surface wasn't checked. With an eighth of the points on the mesh for the Fermi surface, the resistivity comes out within 1%, and the wire's differs by under 1%. The density of states on the mesh for the Fermi surface is 5% above the converged one, so λ is probably about as much too high. The figure that is given for the states at the Fermi level is the converged one, and not the mesh's. The phonons' own mesh wasn't refined. The phonons were calculated directly at none of the wavevectors that would double the primitive cell, so an instability there could be missed.", "The remaining notes are on the crystal's structure and ground state.", "The crystal lies 19 meV per atom above another structure of this formula, one from the Materials Project in space group P6_3/mmc too but with its atoms arranged differently."]}, "run_times": {"this_property": ["r²SCAN single point, 2 runs (8 atoms): 7 s (72 k-points) and 7 s (576 k-points) on 4 vCPUs.", "r²SCAN relaxation (8 atoms, 243 k-points, 3 steps): 9 s on 4 vCPUs (Intel Xeon 6975P-C).", "r²SCAN DFPT electron–phonon coupling with its ground state, Boltzmann resistivity and Eliashberg equations (8 atoms, 243 k-points, 9-point q-mesh, 4,608-point fine k- and q-mesh): 21 min on 60 vCPUs (Intel Xeon).", "Together these used 21 vCPU-hours."]}}